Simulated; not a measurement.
{"pair": "O–As", "atomic_numbers": [8, 33], "series": ["Short-range repulsion between O and another atom", "Short-range repulsion between As and another atom"], "about": "The energy of two neutral atoms as they're pushed together, over that of the separate atoms in the same method. It sets how an ion scatters and slows in plasma etching, sputtering and implantation. Each value is that of the lowest electronic state found with the nuclei at rest. A real collision can be too fast to stay in that state, and can eject electrons, and in a solid the neighbours change the last few eV.", "method": "All-electron calculations in PySCF, spin-unrestricted, with scalar relativity (spin-free X2C), Gaussian nuclei, density fitting and no spin–orbit coupling. The basis is Dyall's uncontracted all-electron triple-zeta one, to which we added even-tempered diffuse functions, and d and f functions in its gaps. It has no counterpoise correction. Of the functionals, r²SCAN is the main one, and only ωB97M-V has a term for dispersion.", "search": "At each distance r²SCAN searched the spins and the numbers of filled σ, π, δ and φ orbitals, in the like double-zeta basis, with real orbitals and the symmetry C2v. It moved one electron at a time, tried the neighbouring distances' configurations and orbitals, and tried opposite spins on the two atoms. The other methods ranked up to twelve of its configurations within 2 eV of its lowest, in that basis. Its own lowest few and each of theirs were then run in the triple-zeta basis, where each method gives its lowest. They all start from r²SCAN's orbitals, so they can miss a state that it puts higher or lacks, as where Hartree–Fock would part the two spins further, or slide into another of the same symmetry. No solution's stability was tested, so one may be a saddle point, and too high. For each free atom, up to eight within 2 eV were run in every method. A d-block atom was also run from every high-spin filling of its s and d orbitals, and of their hybrids. Under about 100 eV, Hartree–Fock then made a like search of its own for the pair, and gives the lower of its two results. MP2 and CCSD(T) weren't run on that search's states.", "correlated_methods": "CCSD(T) is unrestricted MP2 in the triple-zeta basis, plus the difference between CCSD(T) and MP2 in the double-zeta one, without its highest empty orbitals. For the pair it's the lowest over the configurations that are lowest in r²SCAN, ωB97M-V or MP2. A run with an amplitude over 0.6 has broken down, and isn't counted, for the pair or for an atom. CCSD(T) also needs the same Hartree–Fock determinant in both bases. So under 100 eV it isn't given where a jump in the difference between their MP2 correlation energies suggests otherwise, as at about 0.2% of points. MP2 and CCSD(T) correlate the outer 31 of the 41 electrons, and are given only at distances where a gap still lies between those and the rest. In MP2 tests of four heavy pairs that freeze shallow shells, that raised the repulsion by up to 4% at 20 to 110 eV, and by up to 16% at a few eV.", "formulas": "ZBL, Kr–C and Molière aren't calculations of this pair. They're the general screened Coulomb formulas that simulators of sputtering and implantation use, with the last two on Firsov's screening length, as in SDTrimSP's manual (Mutzke et al., report IPP 2019-02).", "numerical_checks": "A sample of 89 pairs was searched again, about twice as widely. Atoms with open d shells are the hardest to search, and there is one such atom in 39 of those pairs, and two in 14. Of the sample's 1845 distances, the second search was over 0.05 eV lower at 5 (at worst by 0.08 eV, for Mg–La at 2.2 Å, or 4% of its energy of 2.11 eV), and the first at 4 (at worst by 0.12 eV, for Br–Zr at 2 Å, or 7.1% of its energy of -1.67 eV). At 24 test geometries of 12 pairs, a much finer grid, exact integrals on the same density, and dropping fewer nearly dependent functions each moved r²SCAN's repulsion by at most 0.004 eV, and at most 0.7%.", "lab_check": "This sort of pair hasn't been checked against measurements, which we have only for pairs of noble gases. Pairs of noble gases missed our check against 26 curves of 14 pairs, which were fitted to the scattering of fast beams between 1954 and 1974, and mostly come from one review (Leonas, Sov. Phys. Usp. 15, 266 (1973)). At the middles of those curves, from 0.4 to 78 eV, r²SCAN's closest approach is off by a mean 5.4% (the mark was 5%, the signed mean is +3.7% and the worst 13%), CCSD(T)'s by 5.4% and the ZBL formula's by 9.7%. In its changes between pairs, of a mean 0.61 Å, r²SCAN is off by 21% (the mark was a third), with the right sign in 219 of the 222 over 0.1 Å.", "free_atoms_in_r²SCAN": {"O": {"spin": 2, "highest_filled_level_eV": -7.9}, "As": {"spin": 3, "highest_filled_level_eV": -6.31}}, "energies_eV": [{"distance_Å": 0.15, "r²SCAN": 8897.8, "LDA": 8888.6, "PBE0": 8896.6, "ωB97M-V": 8899.1, "Hartree–Fock": 8900.6, "MP2": 8898.1, "CCSD(T)": 8897.8, "ZBL": 9016.0, "Kr–C": 9094.0, "Molière": 8720.8}, {"distance_Å": 0.2, "r²SCAN": 5086.4, "LDA": 5077.8, "PBE0": 5085.2, "ωB97M-V": 5087.4, "Hartree–Fock": 5088.0, "MP2": 5085.9, "CCSD(T)": 5085.5, "ZBL": 5211.4, "Kr–C": 5298.4, "Molière": 5113.5}, {"distance_Å": 0.25, "r²SCAN": 3240.0, "LDA": 3231.3, "PBE0": 3239.0, "ωB97M-V": 3241.1, "Hartree–Fock": 3243.0, "MP2": 3240.3, "CCSD(T)": 3240.0, "ZBL": 3269.8, "Kr–C": 3365.6, "Molière": 3294.0}, {"distance_Å": 0.3, "r²SCAN": 2181.1, "LDA": 2173.2, "PBE0": 2180.9, "ωB97M-V": 2182.6, "Hartree–Fock": 2187.9, "MP2": 2183.1, "CCSD(T)": 2183.4, "ZBL": 2167.5, "Kr–C": 2260.8, "Molière": 2262.4}, {"distance_Å": 0.35, "r²SCAN": 1478.3, "LDA": 1471.8, "PBE0": 1477.9, "ωB97M-V": 1479.2, "Hartree–Fock": 1483.0, "MP2": 1479.1, "CCSD(T)": 1479.2, "ZBL": 1496.2, "Kr–C": 1579.6, "Molière": 1626.6}, {"distance_Å": 0.4, "r²SCAN": 1027.0, "LDA": 1021.4, "PBE0": 1026.7, "ωB97M-V": 1027.7, "Hartree–Fock": 1031.1, "MP2": 1027.2, "CCSD(T)": 1027.5, "ZBL": 1066.0, "Kr–C": 1136.6, "Molière": 1209.2}, {"distance_Å": 0.45, "r²SCAN": 732.6, "LDA": 728.0, "PBE0": 732.7, "ωB97M-V": 733.7, "Hartree–Fock": 736.4, "MP2": 733.2, "CCSD(T)": 733.5, "ZBL": 779.2, "Kr–C": 837.2, "Molière": 921.5}, {"distance_Å": 0.5, "r²SCAN": 535.2, "LDA": 531.0, "PBE0": 535.3, "ωB97M-V": 536.1, "Hartree–Fock": 538.7, "MP2": 535.7, "CCSD(T)": 536.0, "ZBL": 581.7, "Kr–C": 628.5, "Molière": 715.6}, {"distance_Å": 0.6, "r²SCAN": 304.2, "LDA": 300.3, "PBE0": 304.1, "ωB97M-V": 304.8, "Hartree–Fock": 307.3, "MP2": 304.6, "CCSD(T)": 304.8, "ZBL": 340.9, "Kr–C": 371.0, "Molière": 449.1}, {"distance_Å": 0.7, "r²SCAN": 182.5, "LDA": 179.3, "PBE0": 182.6, "ωB97M-V": 183.3, "Hartree–Fock": 186.4, "MP2": 183.0, "CCSD(T)": 183.5, "ZBL": 210.4, "Kr–C": 229.9, "Molière": 292.4}, {"distance_Å": 0.8, "r²SCAN": 109.8, "LDA": 106.6, "PBE0": 109.8, "ωB97M-V": 110.2, "Hartree–Fock": 114.2, "MP2": 109.8, "CCSD(T)": 110.5, "ZBL": 134.9, "Kr–C": 147.9, "Molière": 195.0}, {"distance_Å": 0.9, "r²SCAN": 62.55, "LDA": 59.8, "PBE0": 62.58, "ωB97M-V": 62.76, "Hartree–Fock": 66.44, "MP2": 62.39, "CCSD(T)": 63.02, "ZBL": 89.05, "Kr–C": 98.04, "Molière": 132.4}, {"distance_Å": 1.0, "r²SCAN": 33.24, "LDA": 30.87, "PBE0": 33.3, "ωB97M-V": 33.37, "Hartree–Fock": 36.72, "MP2": 33.1, "CCSD(T)": 33.62, "ZBL": 60.21, "Kr–C": 66.53, "Molière": 91.07}, {"distance_Å": 1.1, "r²SCAN": 15.7, "LDA": 13.6, "PBE0": 15.79, "ωB97M-V": 15.78, "Hartree–Fock": 18.97, "MP2": 15.59, "CCSD(T)": 16.03, "ZBL": 41.52, "Kr–C": 45.99, "Molière": 63.29}, {"distance_Å": 1.2, "r²SCAN": 5.526, "LDA": 3.601, "PBE0": 5.633, "ωB97M-V": 5.569, "Hartree–Fock": 8.74, "MP2": 5.434, "CCSD(T)": 5.826, "ZBL": 29.12, "Kr–C": 32.27, "Molière": 44.36}, {"distance_Å": 1.3, "r²SCAN": -0.167, "LDA": -1.985, "PBE0": -0.037, "ωB97M-V": -0.138, "Hartree–Fock": 3.111, "MP2": -0.251, "CCSD(T)": 0.119, "ZBL": 20.73, "Kr–C": 22.91, "Molière": 31.32}, {"distance_Å": 1.4, "r²SCAN": -3.158, "LDA": -4.917, "PBE0": -3.001, "ωB97M-V": -3.124, "Hartree–Fock": 0.264, "MP2": -3.249, "CCSD(T)": -2.881, "ZBL": 14.96, "Kr–C": 16.43, "Molière": 22.24}], "closest_approach": {"about": "The turning point of a head-on collision with that energy in the centre-of-mass frame, by interpolating each method's energies.", "values": [{"energy_eV": 1, "distance_Å": {"r²SCAN": 1.274, "LDA": 1.239, "PBE0": 1.276, "ωB97M-V": 1.274, "Hartree–Fock": 1.355, "MP2": 1.272, "CCSD(T)": 1.28, "ZBL": 2.398, "Kr–C": 2.314, "Molière": 2.361}, "formulas'_errors_in_%_of_r²SCAN's_distance": {"ZBL": 88.3, "Kr–C": 81.6, "Molière": 85.4}, "of_the_methods_but_Hartree–Fock": {"spread_in_%_of_r²SCAN's_distance": 3.2, "against_ZBL": "all stop the atoms closer together"}}, {"energy_eV": 3, "distance_Å": {"r²SCAN": 1.237, "LDA": 1.208, "PBE0": 1.239, "ωB97M-V": 1.238, "Hartree–Fock": 1.302, "MP2": 1.236, "CCSD(T)": 1.242, "ZBL": 1.954, "Kr–C": 1.943, "Molière": 2.012}, "formulas'_errors_in_%_of_r²SCAN's_distance": {"ZBL": 58.0, "Kr–C": 57.1, "Molière": 62.6}, "of_the_methods_but_Hartree–Fock": {"spread_in_%_of_r²SCAN's_distance": 2.7, "against_ZBL": "all stop the atoms closer together"}}, {"energy_eV": 10, "distance_Å": {"r²SCAN": 1.149, "LDA": 1.13, "PBE0": 1.15, "ωB97M-V": 1.15, "Hartree–Fock": 1.184, "MP2": 1.148, "CCSD(T)": 1.152, "ZBL": 1.529, "Kr–C": 1.554, "Molière": 1.639}, "formulas'_errors_in_%_of_r²SCAN's_distance": {"ZBL": 33.1, "Kr–C": 35.2, "Molière": 42.7}, "of_the_methods_but_Hartree–Fock": {"spread_in_%_of_r²SCAN's_distance": 1.9, "against_ZBL": "all stop the atoms closer together"}}, {"energy_eV": 30, "distance_Å": {"r²SCAN": 1.015, "LDA": 1.004, "PBE0": 1.015, "ωB97M-V": 1.016, "Hartree–Fock": 1.032, "MP2": 1.014, "CCSD(T)": 1.017, "ZBL": 1.191, "Kr–C": 1.221, "Molière": 1.312}, "formulas'_errors_in_%_of_r²SCAN's_distance": {"ZBL": 17.4, "Kr–C": 20.3, "Molière": 29.3}, "of_the_methods_but_Hartree–Fock": {"spread_in_%_of_r²SCAN's_distance": 1.3, "against_ZBL": "all stop the atoms closer together"}}, {"energy_eV": 100, "distance_Å": {"r²SCAN": 0.817, "LDA": 0.812, "PBE0": 0.818, "ωB97M-V": 0.818, "Hartree–Fock": 0.826, "MP2": 0.817, "CCSD(T)": 0.819, "ZBL": 0.871, "Kr–C": 0.895, "Molière": 0.975}, "formulas'_errors_in_%_of_r²SCAN's_distance": {"ZBL": 6.6, "Kr–C": 9.5, "Molière": 19.2}, "of_the_methods_but_Hartree–Fock": {"spread_in_%_of_r²SCAN's_distance": 0.8, "against_ZBL": "all stop the atoms closer together"}}, {"energy_eV": 300, "distance_Å": {"r²SCAN": 0.603, "LDA": 0.6, "PBE0": 0.603, "ωB97M-V": 0.603, "Hartree–Fock": 0.605, "MP2": 0.603, "CCSD(T)": 0.603, "ZBL": 0.626, "Kr–C": 0.643, "Molière": 0.694}, "formulas'_errors_in_%_of_r²SCAN's_distance": {"ZBL": 3.8, "Kr–C": 6.7, "Molière": 15.1}, "of_the_methods_but_Hartree–Fock": {"spread_in_%_of_r²SCAN's_distance": 0.5, "against_ZBL": "all stop the atoms closer together"}}, {"energy_eV": 1000, "distance_Å": {"r²SCAN": 0.4038, "LDA": 0.403, "PBE0": 0.4038, "ωB97M-V": 0.4039, "Hartree–Fock": 0.4044, "MP2": 0.4039, "CCSD(T)": 0.4039, "ZBL": 0.4099, "Kr–C": 0.4205, "Molière": 0.4345}, "formulas'_errors_in_%_of_r²SCAN's_distance": {"ZBL": 1.5, "Kr–C": 4.1, "Molière": 7.6}, "of_the_methods_but_Hartree–Fock": {"spread_in_%_of_r²SCAN's_distance": 0.2, "against_ZBL": "all stop the atoms closer together"}}, {"energy_eV": 3000, "distance_Å": {"r²SCAN": 0.2594, "LDA": 0.259, "PBE0": 0.2593, "ωB97M-V": 0.2594, "Hartree–Fock": 0.2595, "MP2": 0.2594, "CCSD(T)": 0.2594, "ZBL": 0.26, "Kr–C": 0.2639, "Molière": 0.2618}, "formulas'_errors_in_%_of_r²SCAN's_distance": {"ZBL": 0.3, "Kr–C": 1.7, "Molière": 0.9}, "of_the_methods_but_Hartree–Fock": {"spread_in_%_of_r²SCAN's_distance": 0.2, "against_ZBL": "all stop the atoms closer together"}}]}, "momentum_transfer_cross_section": {"about": "The classical scattering integral of 1 − cos θ over the impact area, at that energy in the centre-of-mass frame, by our own quadrature. A calculated curve counts only where it's positive, so the pair's attraction is left out. The nuclear stopping is the energy that the moving atom loses to one at rest, integrated over the impact area, and so is that area times half its loss in a head-on collision. It's for the elements' mean masses, and leaves out electronic stopping.", "values": [{"energy_eV": 100, "area_Å²": {"r²SCAN": 2.46, "LDA": 2.43, "PBE0": 2.46, "ωB97M-V": 2.47, "Hartree–Fock": 2.51, "MP2": 2.46, "CCSD(T)": 2.47, "ZBL": 2.92, "Kr–C": 3.08, "Molière": 3.63}, "formulas'_errors_in_%_of_r²SCAN's_area": {"ZBL": 18.3, "Kr–C": 25.0, "Molière": 47.4}, "nuclear_stopping": {"O on As": {"energy_in_the_laboratory_eV": 121, "eV_Å²": {"r²SCAN": 86.7, "ZBL": 103.0}}, "As on O": {"energy_in_the_laboratory_eV": 568, "eV_Å²": {"r²SCAN": 406.0, "ZBL": 481.0}}}}, {"energy_eV": 300, "area_Å²": {"r²SCAN": 1.46, "LDA": 1.44, "PBE0": 1.46, "ωB97M-V": 1.46, "Hartree–Fock": 1.47, "MP2": 1.46, "CCSD(T)": 1.46, "ZBL": 1.56, "Kr–C": 1.65, "Molière": 1.95}, "formulas'_errors_in_%_of_r²SCAN's_area": {"ZBL": 7.4, "Kr–C": 13.6, "Molière": 34.2}, "nuclear_stopping": {"O on As": {"energy_in_the_laboratory_eV": 364, "eV_Å²": {"r²SCAN": 154.0, "ZBL": 165.0}}, "As on O": {"energy_in_the_laboratory_eV": 1705, "eV_Å²": {"r²SCAN": 720.0, "ZBL": 773.0}}}}, {"energy_eV": 1000, "area_Å²": {"r²SCAN": 0.679, "LDA": 0.676, "PBE0": 0.679, "ωB97M-V": 0.68, "Hartree–Fock": 0.681, "MP2": 0.68, "CCSD(T)": 0.68, "ZBL": 0.709, "Kr–C": 0.749, "Molière": 0.836}, "formulas'_errors_in_%_of_r²SCAN's_area": {"ZBL": 4.3, "Kr–C": 10.2, "Molière": 23.1}, "nuclear_stopping": {"O on As": {"energy_in_the_laboratory_eV": 1214, "eV_Å²": {"r²SCAN": 239.0, "ZBL": 249.0}}, "As on O": {"energy_in_the_laboratory_eV": 5683, "eV_Å²": {"r²SCAN": 1120.0, "ZBL": 1170.0}}}}, {"energy_eV": 3000, "area_Å²": {"r²SCAN": 0.304, "LDA": 0.303, "PBE0": 0.304, "ωB97M-V": 0.305, "Hartree–Fock": 0.305, "MP2": 0.305, "CCSD(T)": 0.305, "ZBL": 0.306, "Kr–C": 0.319, "Molière": 0.327}, "formulas'_errors_in_%_of_r²SCAN's_area": {"ZBL": 0.4, "Kr–C": 4.7, "Molière": 7.6}, "nuclear_stopping": {"O on As": {"energy_in_the_laboratory_eV": 3641, "eV_Å²": {"r²SCAN": 321.0, "ZBL": 323.0}}, "As on O": {"energy_in_the_laboratory_eV": 17049, "eV_Å²": {"r²SCAN": 1500.0, "ZBL": 1510.0}}}}]}, "electronic_states": {"about": "In r²SCAN. The screening is the energy as a share of the bare nuclei's repulsion. The spin is the excess of electrons with one spin over those with the other, or 2S. Where S² is well over S(S + 1), the determinant mixes several spin states, and its spin needn't be the true ground state's. Other methods' spins are given where their lowest configuration's differs. A dipole is positive if the second atom's end is. The next configuration's energy is over the lowest's, and is given only where one that was run lies within 1 eV. It has to differ in its numbers of σ, π, δ or φ electrons, or of doubly filled orbitals.", "values": [{"distance_Å": 0.15, "screening": 0.351, "electrons": "19 σ, 18 π, 4 δ", "spin": 3, "S²": 3.75, "highest_filled_level_eV": -3.13, "dipole_D": 1.23, "next_configuration_eV": 0.58, "starts_tried": 14}, {"distance_Å": 0.2, "screening": 0.268, "electrons": "19 σ, 18 π, 4 δ", "spin": 3, "S²": 3.75, "highest_filled_level_eV": -3.05, "dipole_D": 0.72, "spin_in_other_methods": {"LDA": 1, "ωB97M-V": 1}, "next_configuration_eV": 0.16, "starts_tried": 17}, {"distance_Å": 0.25, "screening": 0.213, "electrons": "18 σ, 19 π, 4 δ", "spin": 1, "S²": 0.76, "highest_filled_level_eV": -2.31, "dipole_D": -3.9, "spin_in_other_methods": {"Hartree–Fock": 3}, "next_configuration_eV": 0.02, "starts_tried": 19}, {"distance_Å": 0.3, "screening": 0.172, "electrons": "20 σ, 17 π, 4 δ", "spin": 1, "S²": 0.75, "highest_filled_level_eV": -2.17, "dipole_D": -1.28, "next_configuration_eV": 0.4, "starts_tried": 14}, {"distance_Å": 0.35, "screening": 0.136, "electrons": "20 σ, 17 π, 4 δ", "spin": 1, "S²": 0.75, "highest_filled_level_eV": -2.49, "dipole_D": -0.05, "next_configuration_eV": 0.52, "starts_tried": 14}, {"distance_Å": 0.4, "screening": 0.108, "electrons": "20 σ, 17 π, 4 δ", "spin": 1, "S²": 0.75, "highest_filled_level_eV": -3.09, "dipole_D": 0.93, "next_configuration_eV": 0.75, "starts_tried": 14}, {"distance_Å": 0.45, "screening": 0.0867, "electrons": "19 σ, 18 π, 4 δ", "spin": 3, "S²": 3.75, "highest_filled_level_eV": -3.57, "dipole_D": -0.59, "next_configuration_eV": 0.47, "starts_tried": 17}, {"distance_Å": 0.5, "screening": 0.0704, "electrons": "19 σ, 18 π, 4 δ", "spin": 3, "S²": 3.75, "highest_filled_level_eV": -3.58, "dipole_D": 0.35, "starts_tried": 16}, {"distance_Å": 0.6, "screening": 0.048, "electrons": "18 σ, 19 π, 4 δ", "spin": 1, "S²": 0.76, "highest_filled_level_eV": -2.61, "dipole_D": -4.26, "spin_in_other_methods": {"Hartree–Fock": 3}, "next_configuration_eV": 0.17, "starts_tried": 15}, {"distance_Å": 0.7, "screening": 0.0336, "electrons": "19 σ, 18 π, 4 δ", "spin": 3, "S²": 3.75, "highest_filled_level_eV": -3.67, "dipole_D": -3.33, "starts_tried": 13}, {"distance_Å": 0.8, "screening": 0.0231, "electrons": "20 σ, 17 π, 4 δ", "spin": 1, "S²": 0.76, "highest_filled_level_eV": -3.25, "dipole_D": -1.97, "next_configuration_eV": 0.81, "starts_tried": 12}, {"distance_Å": 0.9, "screening": 0.0148, "electrons": "20 σ, 17 π, 4 δ", "spin": 1, "S²": 0.76, "highest_filled_level_eV": -3.02, "dipole_D": -1.2, "starts_tried": 6}, {"distance_Å": 1.0, "screening": 0.00874, "electrons": "20 σ, 17 π, 4 δ", "spin": 1, "S²": 0.76, "highest_filled_level_eV": -3.09, "dipole_D": -0.59, "starts_tried": 6}, {"distance_Å": 1.1, "screening": 0.00454, "electrons": "20 σ, 17 π, 4 δ", "spin": 1, "S²": 0.75, "highest_filled_level_eV": -3.29, "dipole_D": -0.02, "starts_tried": 6}, {"distance_Å": 1.2, "screening": 0.00174, "electrons": "20 σ, 17 π, 4 δ", "spin": 1, "S²": 0.75, "highest_filled_level_eV": -3.57, "dipole_D": 0.53, "starts_tried": 8}, {"distance_Å": 1.3, "screening": -5.7e-05, "electrons": "20 σ, 17 π, 4 δ", "spin": 1, "S²": 0.75, "highest_filled_level_eV": -3.89, "dipole_D": 1.05, "starts_tried": 6}, {"distance_Å": 1.4, "screening": -0.00116, "electrons": "20 σ, 17 π, 4 δ", "spin": 1, "S²": 0.76, "highest_filled_level_eV": -4.22, "dipole_D": 1.54, "starts_tried": 6}]}, "convergence_with_the_basis": [{"distance_Å": 0.25, "r²SCAN_eV": {"double_zeta": 3267.0, "triple_zeta": 3240.0, "quadruple_zeta": 3238.6}, "triple_over_quadruple_in_%": 0.0}, {"distance_Å": 0.6, "r²SCAN_eV": {"double_zeta": 307.9, "triple_zeta": 304.2, "quadruple_zeta": 303.8}, "triple_over_quadruple_in_%": 0.1}, {"distance_Å": 1.0, "r²SCAN_eV": {"double_zeta": 33.54, "triple_zeta": 33.24, "quadruple_zeta": 33.18}, "triple_over_quadruple_in_%": 0.2}, {"distance_Å": 1.2, "r²SCAN_eV": {"double_zeta": 5.631, "triple_zeta": 5.526, "quadruple_zeta": 5.504}, "triple_over_quadruple_in_%": 0.4}], "against_VASP": {"about": "How close VASP's PAW files can come. These are other runs than those above: r²SCAN without spin and with Fermi smearing of 0.3 eV, for the pair and its atoms, so that both codes treat spin and occupations alike. The values are free energies. VASP had its PBE-made files, a cubic box of 11 Å and the stated cutoff. Its error is against PySCF with all electrons, and includes those of its frozen cores, its overlapping spheres, its cutoff and its box, and that of PySCF's basis. The box's reached 3.5% in tests with Cs, at 3 eV. VASP's error is given as a percentage only where the all-electron repulsion is over 3 eV. A null is a run that didn't converge or finish, as VASP's may not where its spheres overlap far.", "values": [{"distance_Å": 0.7, "all_electrons_eV": 180.3, "VASP_eV": {"O and As at 400 eV": 145.6, "O and As_d at 400 eV": 230.8, "O_h_GW and As_sv_GW at 900 eV": 217.1}, "error_in_%": {"O and As at 400 eV": -19.2, "O and As_d at 400 eV": 28.0, "O_h_GW and As_sv_GW at 900 eV": 20.4}}, {"distance_Å": 0.8, "all_electrons_eV": 106.9, "VASP_eV": {"O and As at 400 eV": 87.71, "O and As_d at 400 eV": 125.7, "O_h_GW and As_sv_GW at 900 eV": 118.1}, "error_in_%": {"O and As at 400 eV": -18.0, "O and As_d at 400 eV": 17.6, "O_h_GW and As_sv_GW at 900 eV": 10.5}}, {"distance_Å": 0.9, "all_electrons_eV": 59.59, "VASP_eV": {"O and As at 400 eV": 50.55, "O and As_d at 400 eV": 64.61, "O_h_GW and As_sv_GW at 900 eV": 63.05}, "error_in_%": {"O and As at 400 eV": -15.2, "O and As_d at 400 eV": 8.4, "O_h_GW and As_sv_GW at 900 eV": 5.8}}, {"distance_Å": 1.0, "all_electrons_eV": 30.27, "VASP_eV": {"O and As at 400 eV": 26.85, "O and As_d at 400 eV": 30.03, "O_h_GW and As_sv_GW at 900 eV": 31.39}, "error_in_%": {"O and As at 400 eV": -11.3, "O and As_d at 400 eV": -0.8, "O_h_GW and As_sv_GW at 900 eV": 3.7}}, {"distance_Å": 1.1, "all_electrons_eV": 12.72, "VASP_eV": {"O and As at 400 eV": 11.87, "O and As_d at 400 eV": 11.22, "O_h_GW and As_sv_GW at 900 eV": 13.03}, "error_in_%": {"O and As at 400 eV": -6.7, "O and As_d at 400 eV": -11.9, "O_h_GW and As_sv_GW at 900 eV": 2.4}}, {"distance_Å": 1.2, "all_electrons_eV": 2.539, "VASP_eV": {"O and As at 400 eV": 2.623, "O and As_d at 400 eV": 1.369, "O_h_GW and As_sv_GW at 900 eV": 2.617}}, {"distance_Å": 1.3, "all_electrons_eV": -3.163, "VASP_eV": {"O and As at 400 eV": -2.87, "O and As_d at 400 eV": -3.71, "O_h_GW and As_sv_GW at 900 eV": -3.123}}, {"distance_Å": 1.4, "all_electrons_eV": -6.165, "VASP_eV": {"O and As at 400 eV": -5.925, "O and As_d at 400 eV": -6.31, "O_h_GW and As_sv_GW at 900 eV": -6.136}}, {"distance_Å": 1.5, "all_electrons_eV": -7.554, "VASP_eV": {"O and As at 400 eV": -7.418, "O and As_d at 400 eV": -7.542, "O_h_GW and As_sv_GW at 900 eV": -7.533}}, {"distance_Å": 1.6, "all_electrons_eV": -7.989, "VASP_eV": {"O and As at 400 eV": -7.93, "O and As_d at 400 eV": -7.943, "O_h_GW and As_sv_GW at 900 eV": -7.973}}, {"distance_Å": 1.8, "all_electrons_eV": -7.445, "VASP_eV": {"O and As at 400 eV": -7.434, "O and As_d at 400 eV": -7.418, "O_h_GW and As_sv_GW at 900 eV": -7.439}}, {"distance_Å": 2.0, "all_electrons_eV": -6.195, "VASP_eV": {"O and As at 400 eV": -6.189, "O and As_d at 400 eV": -6.189, "O_h_GW and As_sv_GW at 900 eV": -6.191}}]}, "run_times": ["a free atom's levels in PySCF, in r²SCAN and then Hartree–Fock, to choose its frozen core, 2 runs (1 atoms): 2 to 3 s each on 16 vCPUs (AMD EPYC, Intel Xeon).", "all-electron runs of a free atom in PySCF: a search of its configurations in r²SCAN, and then LDA, PBE0, ωB97M-V, Hartree–Fock, MP2 and CCSD(T), 2 runs (1 atoms): 5 to 35 s each on 16 vCPUs (AMD EPYC).", "all-electron runs of the pair at each distance in PySCF: a search of its configurations in r²SCAN, and then LDA, PBE0, ωB97M-V, Hartree–Fock, MP2 and CCSD(T) (2 atoms): 3,159 s on 16 vCPUs (Intel Xeon).", "a search of the pair's configurations, in all-electron Hartree–Fock in PySCF (2 atoms): 73 s on 16 vCPUs (Intel Xeon).", "all-electron r²SCAN single points without spin in PySCF, of the pair and its atoms (2 atoms): 81 s on 16 vCPUs (Intel Xeon)."]}